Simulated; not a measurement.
{"formula": "Ti2VFe", "space_group": "P4/mmm", "property": "altermagnetism and spin splitting", "method": {"name": "r²SCAN", "program": "dft", "known_error": "Its classing of a given order agreed with a second analysis for all 137 antiferromagnets in our tests, so it is as sure as the calculated order and structure."}, "notes": ["In the calculated order, spins are opposed in all of the V–V pairs at 3.03 Å and in none at 4.29 Å. The real crystal's pattern can be another.", "The remaining notes are on the crystal's structure and ground state.", "r²SCAN puts the magnetic metals Cr, Fe and Co too low in energy beside many of their compounds, so one that has been made can seem unstable, most of all where that element is among its competing phases.", "r²SCAN can give a metal moments that are too large, or that the real one lacks, and can choose the wrong order."], "structure": {"cell": {"a": 3.03, "c": 6.236}, "sites": [["Ti", "2g", 0, 0, 0.2675], ["V", "1c", 0.5, 0.5, 0], ["Fe", "1d", 0.5, 0.5, 0.5]], "relaxed_in": "r²SCAN", "starting_structure": "a calculated one from the Alexandria database"}, "values": {"is_altermagnet": false, "largest_spin_moment_within_a_sphere_μB": 1.95}, "ground_state": {"method": "r²SCAN", "program": "dft", "energy_above_hull_meV_per_atom": 18, "magnetic_order": "antiferromagnetic"}, "notes_on_the_results": {"notes": ["It isn't an altermagnet, since a translation takes one spin's atoms to the other's, which makes the two spins' bands the same at every k-point. None of the orders that were searched is one."]}}